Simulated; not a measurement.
{"formula": "Hf6CrRu5", "space_group": "Immm", "property": "orbital make-up of the electronic states", "method": {"name": "r²SCAN, with Löwdin's projections of the states", "program": "our DFT code", "known_error": "In our tests on 61 crystals, our DFT code and VASP agreed within 0.05 eV on a centre and 1 point on a share nine times in ten, but another choice of orbitals often changes a share by 10 to 60% of itself, and typically moves a centre by 0.1 eV, or by 0.3 for an early metal's d and 0.7 for a metal's p."}, "notes": ["Our DFT code projects the states on free atoms' orbitals, made orthogonal by Löwdin's method, and our own script averages over energy, so counts and shares are approximate.", "A shell's centre is the mean energy of the middle 80% of its filled states, over all its element's atoms, and its marks are the means around their 10% and 90% points. Its count includes its share of the bonds, so a formally empty shell has one too.", "Energies are from the Fermi level, and states are counted down to −12 eV, or −17 for Hf 5d and Cr 3d. A shell may have gaps between its marks, so its centre is a mean and needn't be a level. Weight in a distant band can pull a mark far out, and the centre too.", "Densities of states are of both spins, and are converged to about 5%, except beside narrow peaks and in dips. Those at the Fermi level are averaged over about 0.1 eV, so beside a steep edge they take in its tail.", "The rest of the states lies in shells that aren't named, such as most elements' outer s, or in no orbital, as between the atoms. Most metals' empty p shells aren't projected on, so their neighbours' counts and shares take in part of that weight.", "These states are calculated without spin–orbit coupling, which would split Hf 5d.", "The remaining notes are on the crystal's structure and ground state.", "r²SCAN puts the magnetic metals Cr, Fe and Co too low in energy beside many of their compounds, so one that has been made can seem unstable, most of all where that element is among its competing phases.", "r²SCAN can give a metal moments that are too large, or that the real one lacks, and can choose the wrong order."], "values": {"filled_shells": {"Hf 5d": {"electrons_per_atom": 2.9, "centre_eV": -2.9, "lower_mark_eV": -4.7, "upper_mark_eV": -1.0}, "Cr 3d": {"electrons_per_atom": 5.1, "centre_eV": -2.04, "lower_mark_eV": -3.7, "upper_mark_eV": -0.5}, "Ru 4d": {"electrons_per_atom": 7.4, "centre_eV": -2.86, "lower_mark_eV": -4.4, "upper_mark_eV": -1.6}}, "states_at_the_fermi_level_per_eV_per_atom": 0.39, "mean_states_per_eV_per_atom_in_ranges_from_the_fermi_level": {"−1.5 to 0 eV": 0.5, "−0.3 to 0 eV": 0.39, "0 to 0.3 eV": 0.43, "0 to 1.5 eV": 0.78}, "shares_at_the_fermi_level_percent": {"Hf 5d": 37, "Cr 3d": 31, "Ru 4d": 18, "the rest": 13}, "states_at_the_fermi_level_per_eV_per_atom_of_its_element": {"Hf 5d": 0.29, "Cr 3d": 1.45, "Ru 4d": 0.17}}, "structure": {"cell": {"a": 4.57, "b": 6.483, "c": 13.696}, "sites": [["Hf", "4g", 0, 0.2524, 0], ["Hf", "8l", 0, 0.2482, 0.3327], ["Cr", "2b", 0, 0.5, 0.5], ["Ru", "2c", 0.5, 0.5, 0], ["Ru", "4i", 0, 0, 0.1646], ["Ru", "4j", 0.5, 0, 0.3328]], "relaxed_in": "r²SCAN", "starting_structure": "a calculated one from the Alexandria database"}, "ground_state": {"method": "r²SCAN", "program": "our DFT code", "energy_above_hull_meV_per_atom": 39, "magnetic_order": "ferromagnetic"}, "notes_on_the_results": {"notes": ["Within 1.5 eV of the Fermi level the density of states, per eV and atom and averaged over about 0.1 eV, is highest (1.18) at the lower end of that range. Within 1.5 eV of the Fermi level it is lowest (0.28) at −0.65 eV."]}, "run_times": {"this_property": ["Our DFT code, r²SCAN single point with density of states (12 atoms, 8×8×8 k-mesh, 15×15×15 k-mesh for the density of states, spin-polarised): 2.8 min on 16 vCPUs (AMD EPYC)."]}}